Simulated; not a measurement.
{"material": "amorphous As₂₇Sb₂₃Se₅₀", "family": "infrared chalcogenide glasses", "design": {"base": "Se", "second": "As", "second_percent": 27, "third": "Sb", "third_percent": 23, "fourth": null, "fourth_percent": 0}, "nominal_atomic_percent": {"As": 27.0, "Sb": 23.0, "Se": 50.0}, "method": "One cell of this glass, which learned potentials quenched from the melt and DFT then relaxed. One cell's values scatter about the glass's. The melts were cooled under a load, which was chosen to bring six trial glasses near their measured densities. So fast a quench leaves more disorder than a real glass has, and the composition may really crystallise or unmix. VASP then calculated the cells in r²SCAN+rVV10 at one k-point, without spin. A cell counts as relaxed if no force is over 0.15 eV/Å. A learned potential proposes how the ions follow a strain or a field, and directions in which it slides are pinned. That can leave one cell's modulus a fifth too high. The moduli are Voigt's averages, an upper bound. Neighbours are counted within 0.4 Å of the sum of their covalent radii but not across four-membered rings, and their means are over the atoms. The mean bond length averages each kind of bond's median. The formation energy is from the elements' crystals and molecules, whose runs had their own cutoff and k-meshes, with no correction. The electrons' responses are plain r²SCAN's. The spectrum is of independent electrons on a finer mesh, with the empty bands raised by HSE06's shift. Tauc's line is fitted where α is 100,000 to 400,000 per cm. The index is at 1550 nm, from that spectrum alone. The index leaves out the defects' absorption, below the Tauc gap or under 0.25 eV in r²SCAN. A nearly gapless cell's index can be a fifth from the others'.", "check_against_measurements": {"summary": "Against measurements on chalcogenide films and glasses, this method's mean error, and its root-mean-square error in a change, were: density 3% low and 4% (32 cases, and 1 with no value); Young's modulus 14% low and 20% (32 cases); index 7% high and 11% (18 cases); dielectric constant κ 4% high and 24% (8 cases, and 2 with no value); Tauc gap 22% low and 29% (27 cases). Over amorphous materials of all sorts, they were 1% high and 2% for 50 bond lengths, and 1% high and 13% for 53 coordination numbers. Between like materials the Tauc gap did no better than predicting no change. There were too few cases to judge dielectric constant κ. No formation energy or thermal conductivity was compared.", "properties": {"density": {"bar": "met", "least_change_taken_as_resolved": "10%"}, "Young's modulus": {"bar": "missed, with an error in a change of 20%, against a bar of 13% and 44% for predicting no change", "least_change_taken_as_resolved": "22%"}, "refractive index": {"bar": "missed, with an error in a change of 11%, against a bar of 3.5% and 22% for predicting no change", "least_change_taken_as_resolved": "13%"}, "mean bond length": {"bar": "missed, with an error in a change of 2.7% among films, against a bar of 2% and 22% for predicting no change", "least_change_taken_as_resolved": "4%"}, "mean coordination number": {"bar": "missed, with an error in a change of 13% (15% among films), against a bar of 10% and 69% for predicting no change", "least_change_taken_as_resolved": "17%"}}, "failed": {"Tauc gap, between like materials": "an error in a change of 29%, against a bar of 9% and 24% for predicting no change"}}, "atoms_in_the_cell": {"As": 27, "Sb": 23, "Se": 50}, "density_g_per_cm3": 5.058, "youngs_modulus_gpa": 19.596, "mean_coordination": 2.52, "mean_bond_length_angstrom": 2.563, "formation_energy_ev_per_atom": -0.09, "bulk_modulus_gpa": 16.799, "shear_modulus_gpa": 7.505, "failures": [], "structure_from_the_learned_potential": {"cubic_cell_side_angstrom": 14.234, "positions_angstrom": {"As": [[11.108, 12.598, 12.919], [12.418, 10.721, 9.512], [8.905, 5.219, 1.898], [13.563, 1.649, 4.746], [9.589, 3.279, 8.453], [9.81, 10.541, 13.615], [6.184, 2.785, 7.25], [3.498, 5.486, 6.941], [7.225, 5.096, 0.022], [11.865, 3.832, 7.592], [3.663, 11.355, 7.79], [9.24, 2.034, 5.151], [8.705, 4.207, 6.284], [0.414, 2.987, 9.975], [12.76, 12.969, 0.564], [6.945, 2.659, 0.312], [6.55, 9.507, 0.229], [6.813, 7.182, 9.529], [2.882, 7.872, 6.478], [1.77, 3.774, 0.032], [6.94, 5.347, 3.48], [4.039, 10.509, 4.704], [10.865, 5.342, 5.875], [13.135, 11.902, 11.565], [11.562, 1.817, 6.271], [10.168, 11.818, 9.925], [13.668, 1.484, 11.78]], "Sb": [[4.291, 9.07, 11.601], [2.837, 0.764, 1.966], [9.892, 12.951, 3.434], [0.083, 7.122, 13.264], [12.185, 13.96, 7.874], [11.333, 8.508, 1.522], [1.176, 11.063, 12.867], [3.334, 5.597, 10.307], [9.62, 8.619, 11.66], [5.913, 12.416, 4.691], [1.063, 13.059, 5.611], [7.294, 2.176, 10.887], [13.79, 8.982, 4.698], [12.904, 4.171, 2.192], [4.815, 13.895, 13.328], [0.99, 7.253, 8.353], [4.639, 2.419, 4.993], [8.017, 9.18, 4.859], [3.036, 8.852, 1.891], [11.222, 4.108, 11.784], [11.286, 0.999, 0.469], [10.18, 7.401, 7.563], [6.292, 13.387, 8.923]], "Se": [[0.203, 9.378, 0.416], [7.606, 0.933, 6.604], [11.493, 1.728, 10.689], [4.235, 10.453, 0.031], [0.074, 2.3, 0.988], [6.746, 2.934, 3.505], [8.674, 9.979, 9.649], [5.564, 5.977, 1.569], [6.741, 8.03, 12.619], [5.103, 8.717, 3.504], [10.38, 9.4, 5.834], [12.716, 12.551, 5.772], [3.696, 4.802, 4.669], [9.121, 13.963, 1.191], [9.573, 5.144, 9.993], [3.374, 6.766, 12.639], [3.599, 3.209, 1.54], [13.145, 8.185, 7.103], [12.523, 7.138, 3.38], [2.29, 0.18, 13.724], [11.734, 6.721, 13.895], [1.603, 7.396, 4.47], [1.08, 5.825, 1.147], [4.215, 12.268, 10.033], [0.868, 1.244, 6.635], [9.843, 12.832, 7.778], [5.289, 2.325, 12.728], [12.109, 11.848, 2.523], [4.765, 8.318, 9.044], [0.21, 13.747, 10.669], [12.194, 8.775, 10.856], [8.871, 2.48, 13.089], [11.24, 2.183, 2.769], [4.122, 13.373, 6.485], [7.572, 11.442, 13.427], [13.597, 4.974, 10.866], [7.524, 6.934, 7.213], [8.208, 10.991, 2.924], [5.277, 14.04, 1.64], [2.605, 3.144, 10.96], [5.035, 1.5, 8.996], [7.665, 13.874, 11.099], [8.887, 7.633, 1.92], [1.265, 11.549, 7.703], [2.313, 11.063, 3.052], [1.21, 4.816, 7.436], [14.121, 3.943, 4.484], [6.861, 10.864, 6.542], [1.654, 9.645, 10.824], [5.867, 4.99, 10.143]]}}, "structure_relaxed_by_dft": {"cubic_cell_side_angstrom": 14.227, "positions_angstrom": {"As": [[11.021, 12.313, 13.183], [12.46, 10.861, 9.805], [9.065, 5.284, 2.085], [13.504, 1.62, 4.6], [9.778, 3.209, 8.491], [9.637, 10.345, 13.752], [6.288, 2.792, 7.398], [3.561, 5.513, 6.903], [7.511, 5.121, 0.093], [12.001, 3.875, 7.534], [3.565, 11.353, 7.909], [9.301, 1.964, 5.221], [8.769, 4.14, 6.352], [0.622, 2.93, 9.963], [12.58, 12.609, 0.958], [7.239, 2.644, 0.325], [6.475, 9.495, 0.202], [6.863, 7.195, 9.574], [2.868, 7.878, 6.387], [1.66, 3.947, 14.157], [6.975, 5.343, 3.522], [3.845, 10.541, 4.592], [10.88, 5.301, 5.803], [12.993, 12.352, 11.683], [11.654, 1.784, 6.308], [10.166, 11.854, 10.109], [14.023, 1.303, 11.613]], "Sb": [[4.235, 9.11, 11.547], [2.63, 0.874, 1.962], [9.604, 12.7, 3.701], [14.221, 7.229, 13.111], [12.403, 13.947, 7.917], [11.375, 8.475, 1.339], [1.107, 11.331, 12.552], [3.344, 5.644, 10.27], [9.654, 8.546, 11.656], [5.819, 12.379, 4.692], [1.095, 12.981, 5.556], [7.323, 2.184, 10.919], [13.836, 8.999, 4.678], [12.808, 4.283, 2.113], [4.776, 13.989, 13.411], [0.985, 7.244, 8.286], [4.813, 2.435, 5.091], [7.793, 9.005, 4.906], [2.903, 8.943, 1.628], [11.55, 4.009, 11.708], [11.129, 0.653, 0.65], [10.179, 7.367, 7.515], [6.303, 13.305, 9.017]], "Se": [[0.191, 9.538, 0.197], [7.575, 0.882, 6.607], [11.748, 1.63, 10.535], [4.243, 10.565, 14.192], [14.034, 2.502, 0.625], [6.817, 2.912, 3.486], [8.753, 9.969, 9.656], [5.723, 5.951, 1.538], [6.592, 7.897, 12.683], [4.921, 8.754, 3.409], [10.2, 9.363, 5.785], [12.708, 12.602, 5.692], [3.82, 4.785, 4.633], [8.906, 13.864, 1.518], [9.781, 5.104, 10.012], [3.203, 6.836, 12.599], [3.385, 3.32, 1.52], [13.124, 8.234, 7.11], [12.453, 7.227, 3.381], [2.244, 0.297, 13.678], [11.662, 6.529, 13.788], [1.532, 7.29, 4.46], [0.944, 5.953, 1.088], [4.18, 12.267, 10.147], [0.894, 1.226, 6.437], [9.964, 12.997, 7.994], [5.426, 2.437, 12.865], [11.66, 11.335, 2.744], [4.864, 8.35, 9.013], [1.028, 14.028, 10.313], [12.155, 8.71, 10.802], [9.072, 2.425, 13.008], [11.096, 2.309, 2.702], [4.078, 13.343, 6.603], [7.502, 11.374, 13.289], [13.798, 5.037, 10.741], [7.519, 6.866, 7.211], [7.832, 10.895, 3.014], [5.119, 0.002, 1.735], [2.803, 3.199, 10.976], [5.08, 1.444, 9.071], [7.665, 13.883, 11.19], [8.922, 7.7, 1.951], [1.172, 11.567, 7.73], [2.13, 11.076, 2.897], [1.291, 4.792, 7.375], [14.122, 3.91, 4.375], [6.609, 10.72, 6.539], [1.619, 9.725, 10.619], [5.9, 5.051, 10.272]]}}, "run_times": ["melt and quench on a learned NEP in LAMMPS, and an anneal on PET-MAD-S 1.6, 6 runs (100 atoms): 958 to 1,245 s each on 4 vCPUs (AMD EPYC).", "r²SCAN+rVV10 relaxation in VASP, 6 runs (100 atoms): 857 to 2,923 s each on 16 vCPUs (AMD EPYC, Intel Xeon).", "r²SCAN response to a field in VASP, 3 runs (100 atoms): 1,098 to 2,960 s each on 16 vCPUs (AMD EPYC, Intel Xeon).", "r²SCAN+rVV10 force constants in VASP, 3 runs (100 atoms): 391 to 553 s each on 16 vCPUs (AMD EPYC, Intel Xeon).", "r²SCAN+rVV10 elastic constants in VASP, 6 runs (100 atoms): 851 to 1,194 s each on 16 vCPUs (AMD EPYC, Intel Xeon).", "HSE06 levels in VASP, 4 runs (100 atoms): 156 to 401 s each on 16 vCPUs (AMD EPYC, Intel Xeon).", "r²SCAN optical spectrum in VASP, 4 runs (100 atoms): 402 to 1,083 s each on 16 vCPUs (AMD EPYC).", "r²SCAN response to a field in VASP, with no result: 6,981 s on 16 vCPUs (AMD EPYC)."]}